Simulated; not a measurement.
{"formula": "LiInO2", "space_group": "I4_1/amd", "property": "band gap under pressure", "method": {"name": "r²SCAN, from cells of slightly less and more volume with the shape and atoms relaxed, at 0 K", "program": "dft", "known_error": "In our tests of r²SCAN on nine mostly stiff crystals without moments, the gap's dE/d ln V was on average 1.0 eV from the measured one and its dE/dP 7 meV per GPa, though a soft crystal's error per GPa can be many times that."}, "notes": ["The remaining notes are on the crystal's structure and ground state.", "The gap in r²SCAN is typically 20 to 30% too narrow, by our tests."], "values": {"gap_slope_with_pressure_meV_per_GPa": 46.8, "gap_slope_with_log_volume_eV": -4.32, "least_direct_gap_slope_with_log_volume_eV": -4.94, "hydrostatic_bulk_modulus_GPa": 92.4}, "structure": {"origin_choice": 2, "cell": {"a": 4.325, "c": 9.319}, "sites": [["Li", "4a", 0, 0.75, 0.125], ["In", "4b", 0, 0.25, 0.375], ["O", "8e", 0, 0.25, 0.141]], "relaxed_in": "r²SCAN", "starting_structure": "a calculated one from the Materials Project"}, "ground_state": {"method": "r²SCAN", "program": "dft", "energy_above_hull_meV_per_atom": 0, "band_gap_eV": 2.55, "magnetic_order": "none"}, "notes_on_the_results": {"notes": ["With 2% less and more volume (steps of 0.02 in ln V), and the shape and atoms relaxed, the pressure changes by +1.95 and −1.75 GPa, which is a bulk modulus of 92.4 GPa. Each 1% of volume changes a by 0.08% and c by 0.84%.", "The r²SCAN gap changes by +86 meV when squeezed and by −87 meV when stretched, so dE/d ln V is −4.32 eV and dE/dP is 46.8 meV per GPa.", "The least direct gap changes by +98 meV when squeezed and by −100 meV when stretched, so its dE/d ln V is −4.94 eV and its dE/dP is 53.5 meV per GPa."]}, "run_times": {"this_property": ["r²SCAN relaxation in a fixed cell, 7 runs (8 atoms, 432 k-points): from 7 s (1 step) to 18 s (3 steps) on 4 vCPUs (AMD EPYC), summing to 76 s.", "r²SCAN single point with band energies, 3 runs (8 atoms, 128 k-points): from 7 s to 8 s (both of those: bands at 40 k-points) on 4 vCPUs (AMD EPYC), summing to 22 s.", "Together these used 6.5 vCPU-minutes."]}}